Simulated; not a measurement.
{"formula": "TlBiTe2", "space_group": "R-3m", "property": "point defect", "of": {"defect": "Ni on Bi's site"}, "method": {"name": "HSE06 supercell at one k-point, with the atoms held where r²SCAN+rVV10 left them after a search in PBEsol, and corrected for its size", "program": "VASP 6.6.1, with our DFT code for the band gap and the permittivities, and pydefect 0.10.1 for the correction", "known_error": "Twelve levels of V to Ni in five semiconductors, none an oxide or halide, lay 0.2 eV too near the valence band on average and up to 0.75."}, "notes": ["Charges from +3 to −3 were calculated, in a supercell of 48 atoms whose images lie 12.2 Å apart. There, at one mean-value k-point, away from Γ, VASP relaxed 36 defect structures with PBEsol, and then, with r²SCAN+rVV10, the best at each charge that the defect held. A relaxation stops, often at its first step in the second functional, once it is predicted to gain under 4 meV more in the first or 8 meV in the second, and that gain is counted. One that runs out of steps may have up to 50 meV left. The size correction (after Kumagai and Oba) uses a static permittivity of 65 to 114 by axis.", "Where Ni has a partly filled d or f shell, its levels are less sure, since its structures and spins come from semilocal functionals, and a hybrid too can misplace such a shell.", "Only the nearest neighbours are listed, so longer bonds may be left out.", "The remaining notes are on the crystal's structure and ground state.", "Without spin–orbit coupling, the gap in r²SCAN+rVV10 of a compound of Pb, Bi or Po can be far wider than the real one, as it is in PbTe and Bi₂Te₃.", "With spin–orbit coupling a gap in r²SCAN+rVV10 is usually too narrow, so it needn't be nearer the real one than the gap without."], "caution": "Some of these results are doubtful; see the notes after them.", "structure": {"cell": {"a": 4.522, "c": 23.504}, "sites": [["Tl", "3a", 0, 0, 0], ["Bi", "3b", 0, 0, 0.5], ["Te", "6c", 0, 0, 0.242]], "relaxed_in": "r²SCAN+rVV10", "starting_structure": "a calculated one from the Materials Project"}, "values": {"host_band_gap_eV": 0.67, "stable_charges": [0, -1], "further_charges_may_be_stable": true, "transition_levels": [{"charges": "0/-1", "above_valence_band_eV": null, "below_conduction_band_eV": null}]}, "ground_state": {"method": "r²SCAN+rVV10", "program": "our DFT code", "energy_above_hull_meV_per_atom": 0, "magnetic_order": "none"}, "notes_on_the_results": {"notes": ["VASP then ran HSE06 on seven of the defect's structures and on the perfect cell, with the atoms held. Those are the states that were stable in r²SCAN or might become so, with any other spin that lay lowest in PBEsol but that neither of the two could hold, and the hybrid hasn't tested any other charge. The valence-band top is the perfect cell's highest level, moved by r²SCAN's step from its k-point to the true top, and the gap of 0.7 eV is HSE06's by our DFT code. Spin–orbit coupling is left out, and may narrow that gap by up to about 1 eV.", "As the Fermi level rises through the gap, the defect's charge goes from 0 to −1. (0/−1) isn't settled: at a charge of 0, a further hole may well be held like the one before it, but this method can't show by how much. It isn't known whether the defect can turn positive.", "Counting from the valence-band top, the study from r²SCAN+rVV10's energies, in the same gap, has (0/−1) not settled.", "At a charge of −1, with two unpaired electrons and 83% of the atoms' spin on one Ni, it has 6 Te at 2.81 to 2.84 Å, where Bi had 6 Te at 3.15 Å.", "These further numbers aren't settled. By HSE06's own states, at +3, +2, +1, 0, −1, −2 and −3, (0/−1) lies 0.27 eV inside the valence band."]}, "run_times": {"this_property": ["Our DFT code, r²SCAN single point, 2 runs (4 atoms): 7 s (64 k-points) and 10 s (256 k-points) on 4 vCPUs (AMD EPYC).", "Our DFT code, r²SCAN single point with band energies, 3 runs (4 atoms, 196 k-points): from 5 s (bands at 11 k-points) to 15 s (bands at 98 k-points) on 4 vCPUs (AMD EPYC), summing to 27 s.", "Our DFT code, HSE06 single point with band energies (4 atoms, 108 k-points, bands at 2 k-points): 33 s on 16 vCPUs (AMD EPYC).", "Our DFT code, r²SCAN single point with band energies (4 atoms, 196 k-points, bands at 4 k-points): 8 s on 4 vCPUs (Intel Xeon 6975P-C).", "Our DFT code, r²SCAN DFPT Γ-point phonons, permittivity and Born charges with their ground state (4 atoms, 256 k-points, further k-points of its own for the field's response): 3.3 min on 4 vCPUs (Intel Xeon Platinum 8175M).", "pydefect, finite-size charge corrections, 45 runs: 2 to 4 s each on 4 vCPUs, summing to 1.9 min.", "Its runs, timed or not, include those on the perfect crystal, and the semilocal search for the defect's structures."]}}